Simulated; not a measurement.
{"formula": "Sr3NbAs3O", "space_group": "Pnma", "property": "relaxed structure and formation energy", "method": {"name": "r²SCAN+rVV10", "program": "dft"}, "notes": ["A learned potential took the relaxation's first steps, and DFT finished it. No distortion of lower symmetry was looked for, except any that an order of spins or orbitals brings, so the crystal may be unstable against one.", "The hull is built from a list of measured and predicted phases of these elements, in the same method. Most of those were relaxed by a learned potential and then loosely by DFT, which in a few left the potential's cell as it was.", "In our tests the cohesive energies of 22 transition metals missed by 0.4 eV per atom on average, and a compound carries its elements' errors in proportion.", "A label such as Sr1 counts that element's sites, in the structure's order.", "Our list of phases has no other structure of this formula, so none was compared.", "The gap in r²SCAN+rVV10 is typically 20 to 30% too narrow, by our tests."], "values": {"formation_energy_eV_per_atom": -1.68, "energy_above_hull_meV_per_atom": 0, "cohesive_energy_eV_per_atom": 4.76, "band_gap_eV": 1.45, "gap_is_direct": false, "least_direct_gap_eV": 1.5, "density_g_per_cm3": 4.48, "volume_Å3_per_atom": 27.63, "magnetic_order": "none", "dimensions_of_bonding": 3, "is_polar": false, "nearest_neighbours_Å": {"Nb–O": 1.88, "Nb–As": 2.44, "Sr–O": 2.5}, "neighbours": {"Sr1": "1 O at 2.51 Å and 5 As at 3.05 to 3.23 Å [SrOAs₅ octahedron, angles 72 to 111°]", "Sr2": "1 O at 2.50 Å and 5 As at 3.14 to 3.40 Å [SrOAs₅ octahedron, angles 73 to 111°]", "Nb": "1 O at 1.88 Å and 3 As (1 at 2.44 and 2 at 2.46 Å) [NbOAs₃ tetrahedron, angles 104 to 123°]", "As1": "1 Nb at 2.44 Å and 5 Sr at 3.05 to 3.23 Å", "As2": "1 Nb at 2.46 Å and 5 Sr at 3.14 to 3.40 Å", "O": "1 Nb at 1.88 Å and 3 Sr (2 at 2.50 and 1 at 2.51 Å)"}, "shortest_distances_of_other_pairs_Å": {"Sr–Nb": 3.55, "Sr–Sr": 3.98}, "lowest_mixture_of_other_formulas": [{"formula": "Sr5As4", "space_group": "Cmce", "share_of_atoms": 0.45, "formation_energy_eV_per_atom": -1.361, "structure_is_by_analogy": true}, {"formula": "Sr5Nb4O15", "space_group": "P-3c1", "share_of_atoms": 0.2, "formation_energy_eV_per_atom": -3.276, "structure_is_from": "the Materials Project"}, {"formula": "NbAs", "space_group": "I4_1md", "share_of_atoms": 0.183, "formation_energy_eV_per_atom": -0.818, "structure_is_from": "the Materials Project"}, {"formula": "SrAs", "space_group": "P-62m", "share_of_atoms": 0.167, "formation_energy_eV_per_atom": -1.297, "structure_is_from": "the Materials Project"}], "energy_above_that_mixture_meV_per_atom": -47}, "structure": {"cell": {"a": 6.394, "b": 10.693, "c": 12.931}, "sites": [["Sr", "4c", 0.2314, 0.25, 0.1282], ["Sr", "8d", 0.2472, 0.5438, 0.3718], ["Nb", "4c", 0.1572, 0.25, 0.5491], ["As", "4c", 0.2358, 0.25, 0.3642], ["As", "8d", 0.2379, 0.5477, 0.1236], ["O", "4c", 0.3631, 0.25, 0.9453]], "relaxed_in": "r²SCAN+rVV10", "before_relaxation": {"source": "a guess, made by putting other elements into another crystal's structure, and relaxing or resizing it with learned potentials", "space_group": "Pnma", "cell": {"a": 6.425, "b": 10.728, "c": 13.005}, "sites": [["Sr", "4c", 0.2344, 0.25, 0.1281], ["Sr", "8d", 0.2473, 0.5432, 0.3726], ["Nb", "4c", 0.1566, 0.25, 0.5488], ["As", "4c", 0.2387, 0.25, 0.3647], ["As", "8d", 0.2389, 0.5482, 0.1238], ["O", "4c", 0.3631, 0.25, 0.9462]]}}, "notes_on_the_results": {"notes": ["Through its 5 As and 1 O, Sr1 shares edges with 10 Sr and 1 Nb, and corners with 2 Sr (Sr–As–Sr 176°) and 4 Nb. Through its 5 As and 1 O, Sr2 shares edges with 8 Sr and 2 Nb, and corners with 6 Sr (Sr–O/As–Sr 124 to 177°) and 2 Nb. Through its 3 As and 1 O, Nb shares edges with 5 Sr, and corners with 8 Sr.", "The formation energy is relative to fcc Sr (ferromagnetic in r²SCAN+rVV10, unlike the real metal; the moments lower that metal by about 8 meV per Sr atom), bcc Nb, grey As and O₂ molecules.", "The relaxed crystal is itself among the listed phases, one built by analogy with a form of Sr₃TaAs₃O.", "No moments survive from a start with parallel spins.", "The band gap is indirect, from a point near k = (0, 0.28, 0) to a point near k = (0, 0.33, 0.22). At their nearest, the two edges' k-points lie 0.11 Å⁻¹ apart. The least direct gap lies at a point near k = (0, 0.33, 0.11). Here k is in the reciprocal axes of the conventional cell."], "on_the_method": {"known_error": "On compounds with a large volume per atom in our tests, it missed measured formation enthalpies by 0.06 eV per atom and volumes by 1.7% on average. Its competing phases and elements may have used any of our builds. Put on one zero, their energies agreed within 0.13 meV per atom in nine of ten, but about one magnetic run in fifty ended in another state."}}, "run_times": {"relaxation_and_ground_state": ["The learned potential PET-MAD, first guess at the structure, which DFT may not use (32 atoms): 15 s on 4 vCPUs (AMD EPYC).", "r²SCAN+rVV10 single point, 2 runs (32 atoms): 19 s (54 k-points) and 20 s (12 k-points, spin-polarised) on 16 vCPUs (AMD EPYC).", "r²SCAN+rVV10 relaxation (32 atoms, 12 k-points, 5 steps): 15 s on 16 vCPUs (AMD EPYC).", "r²SCAN+rVV10 single point with band energies, 5 runs (32 atoms, 12 k-points): from 17 s (bands at 10 k-points) to 56 s (bands at 41 k-points) on 16 vCPUs (AMD EPYC), summing to 2.2 min.", "Together these used 51 vCPU-minutes."]}}